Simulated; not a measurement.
{"formula": "RbGeIO6", "space_group": "P312", "property": "Seebeck coefficient against doping and temperature", "of": {"carriers": "holes"}, "method": {"name": "Boltzmann equation at a constant relaxation time, on r²SCAN's bands with spin–orbit coupling", "program": "The DFT code and BoltzTraP2 26.3.1", "known_error": "In our only tests with gaps over 1 eV in r²SCAN, on three oxides and TiCoSb, whose gaps reach 2.2 eV, it fell short of all 14 measured coefficients, typically by a third."}, "notes": ["BoltzTraP2 interpolated the bands from 85 k-points that symmetry leaves distinct, and misses further points near the edges by about 2 meV.", "Each mass is that of one parabolic band with as many holes and the same conductivity or Seebeck coefficient.", "The values without an axis are for grains of all orientations side by side.", "While one sign of carrier conducts, the coefficient depends on how the relaxation time changes with energy, and not on its length. The second set of values has scattering in proportion to the density of states, which in doped crystals missed measurements by more, nearly always falling short, and sometimes had the wrong sign.", "Doping only moves the Fermi level in the static crystal's bands, which is crude at 10²¹ per cm³. Phonon drag and polarons are left out, and whether the crystal can be so doped or so heated isn't calculated.", "The remaining notes are on the crystal's structure and ground state.", "The gap in r²SCAN is typically 20 to 30% too narrow, by our tests."], "caution": "Some of these results are doubtful; see the notes after them.", "values": {"net_doping_per_cm3": [1e+18, 1e+19, 1e+20, 1e+21], "seebeck_coefficient_microvolt_per_K": {"300 K": [861, 663, 464, 265], "600 K": [896, 697, 499, 299], "900 K": [918, 720, 522, 323]}, "seebeck_coefficient_with_scattering_by_density_of_states_microvolt_per_K": {"300 K": [872, 674, 476, 280], "600 K": [936, 739, 540, 342], "900 K": [984, 786, 588, 390]}, "seebeck_coefficient_by_axis_microvolt_per_K": {"a": {"300 K": [862, 664, 465, 266], "600 K": [900, 702, 503, 304], "900 K": [924, 726, 527, 328]}, "c": {"300 K": [858, 660, 461, 260], "600 K": [878, 680, 481, 280], "900 K": [892, 694, 495, 295]}}, "conductivity_over_relaxation_time_1e18_per_ohm_m_s": {"300 K": [0.0014, 0.014, 0.14, 1.4], "600 K": [0.001, 0.01, 0.099, 0.97], "900 K": [0.0008, 0.008, 0.08, 0.78]}, "conductivity_over_relaxation_time_by_axis_1e18_per_ohm_m_s": {"a": {"300 K": [0.0017, 0.017, 0.17, 1.6], "600 K": [0.0012, 0.012, 0.12, 1.2], "900 K": [0.00099, 0.0099, 0.099, 0.97]}, "c": {"300 K": [0.00092, 0.0091, 0.091, 0.88], "600 K": [0.00058, 0.0058, 0.058, 0.56], "900 K": [0.00042, 0.0042, 0.042, 0.41]}}, "fermi_level_below_the_valence_band_top_eV": {"300 K": [-0.22, -0.16, -0.1, -0.04], "600 K": [-0.47, -0.35, -0.23, -0.11], "900 K": [-0.73, -0.55, -0.37, -0.19]}, "conductivity_mass_in_electron_masses": {"300 K": [20, 20, 20, 20], "600 K": [28, 28, 28, 29], "900 K": [35, 35, 35, 36]}, "seebeck_mass_in_electron_masses": {"300 K": [17, 17, 17, 16], "600 K": [11, 11, 11, 11], "900 K": [8.9, 9.0, 8.9, 8.8]}, "highest_power_factor_over_relaxation_time_1e10_W_per_m_K2_s": {"300 K": 9.7, "600 K": 8.7, "900 K": 8.1}, "doping_at_that_power_factor_per_cm3": {"300 K": 1e+21, "600 K": 1e+21, "900 K": 1e+21}, "seebeck_coefficient_at_that_power_factor_microvolt_per_K": {"300 K": 265, "600 K": 299, "900 K": 323}, "gap_of_these_bands_eV": 3.45}, "structure": {"cell": {"a": 5.035, "c": 6.434}, "sites": [["Rb", "1a", 0, 0, 0], ["Ge", "1d", "1/3", "2/3", 0.5], ["I", "1f", "2/3", "1/3", 0.5], ["O", "6l", 0.3835, 0.002, 0.6663]], "relaxed_in": "r²SCAN", "starting_structure": "a calculated one from the Materials Project"}, "ground_state": {"method": "r²SCAN", "program": "dft", "energy_above_hull_meV_per_atom": 19, "magnetic_order": "none"}, "notes_on_the_results": {"notes": ["The holes are so heavy that they may hop rather than move in bands, which the calculation assumes.", "The bands have a gap of 3.45 eV, against a gap of 3.45 eV without spin–orbit coupling.", "Within 0.3 eV of their top, the valence bands have maxima at M (one valley), at a point near k = (0.33, 0.33, 0.33) (2 valleys, in one spin–orbit branch, 0.03 eV lower), at a point near k = (0.33, 0.33, 0.32) (2 valleys, in one spin–orbit branch, 0.04 eV lower), at M (3 valleys, 0.23 eV lower) and further off at other points. Here k is in the reciprocal axes of the conventional cell. Valleys with a barrier of under 15 meV between them count as one. Where the coupling parts the spins, a valley that is named for a point may lie beside it.", "The highest power factor is sought among the dopings of 10¹⁷ to 10²¹ per cm³ that give the coefficient the carriers' own sign, and leave the Fermi level within 0.5 eV of the gap. At 300, 600 and 900 K it is still rising at one of those limits."]}, "run_times": {"this_property": ["r²SCAN+SOC single point with band energies, 3 runs (9 atoms, 81 k-points): from 8 s (bands at 18 k-points) to 12 s (bands at 67 k-points) on 16 vCPUs, summing to 32 s.", "BoltzTraP2, band interpolation and Boltzmann transport (9 atoms, 18 bands, 85 irreducible k-points): 13 s on 4 vCPUs (Intel Xeon).", "BoltzTraP2, band interpolation and search for valleys (9 atoms, 18 bands, 85 irreducible k-points): 3 s on 4 vCPUs (Intel Xeon).", "Together these used 9.6 vCPU-minutes."]}}